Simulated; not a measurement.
{"formula": "Eu5(PO4)3Cl", "space_group": "P6_3/m", "property": "refractive index and optical absorption", "method": {"name": "r²SCAN by independent particles, moved to HSE06's gap, without excitons, local fields, phonons or spin–orbit coupling", "program": "dft", "known_error": "We have no test on magnets, and in our tests on 54 other crystals with direct gaps over 1.2 eV, it missed the refractive index measured below the gap by 3% on average."}, "notes": ["The onsets share the error of HSE06's gap. In our tests on three rock-salt chalcogenides of divalent europium, HSE06's gap was 1 to 1.5 eV narrower than the measured one, and we have no test on its other compounds.", "The remaining notes are on the crystal's structure and ground state.", "r²SCAN can make the volume of a compound of divalent Eu 5% too small.", "r²SCAN puts europium's filled 4f states too high, so the real gap may be much wider than r²SCAN's.", "r²SCAN can choose the wrong magnetic order, or give one to a crystal that really has none."], "caution": "Some of these results are doubtful; see the notes after them.", "values": {"refractive_index_at_long_wavelengths": 1.81, "electronic_permittivity": 3.27, "refractive_index_at_589_nm": 1.86, "refractive_index_at_589_nm_by_polarisation": {"across c": 1.85, "along c": 1.86}, "birefringence_at_long_wavelengths": 0.011, "birefringence_at_589_nm": 0.013, "abbe_number": 20, "onset_of_direct_absorption_at_1_per_μm_eV": 3.31, "onset_above_band_gap_eV": 0.34, "onset_of_direct_absorption_at_10_per_μm_eV": 3.59, "direct_absorption_at_589_nm_per_μm": 0, "efficiency_of_an_ideal_solar_cell_0.5_μm_thick_by_direct_absorption_percent": 2.2}, "structure": {"cell": {"a": 9.867, "c": 7.157}, "sites": [["Eu", "4f", "1/3", "2/3", 0.0021], ["Eu", "6h", 0.0085, 0.2548, 0.25], ["P", "6h", 0.4079, 0.3721, 0.25], ["O", "6h", 0.1436, 0.6646, 0.25], ["O", "6h", 0.5303, 0.1194, 0.25], ["O", "12i", 0.0921, 0.3586, 0.5754], ["Cl", "2b", 0, 0, 0]], "relaxed_in": "r²SCAN", "starting_structure": "a calculated one from the Materials Project"}, "ground_state": {"method": "r²SCAN", "program": "dft", "energy_above_hull_meV_per_atom": 0, "magnetic_order": "ferromagnetic"}, "notes_on_the_results": {"notes": ["Every transition is moved up by 2.03 eV, which makes the least direct gap 2.97 eV, as in HSE06. That is also its band gap.", "The transition across r²SCAN's least direct gap, at Γ, is forbidden or nearly so: its Kane energy 2|p|²/m is under 0.01 eV. No transition at that point up to 3.0 eV higher has a mean Kane energy of 1 eV.", "Direct absorption that is under 1 per μm, but can still matter in a thick piece, begins at the least direct gap of 2.97 eV.", "The polarisations' onsets lie close together: their spread, from where one reaches 1 per μm to where all do, is 0.06 eV.", "Up to 10 eV, the mean ε₂, smoothed by 0.1 eV, has peaks of 1.6 at 3.8 eV and 1.1 at 5.3 eV.", "Sunlight (AM1.5G) offers 2.0 mA/cm² above the band gap of 2.97 eV, of which a film 500 nm thick on a mirror, with no reflection at its front, absorbs 0.9. With only the radiative loss of a perfect absorber with that gap, a film's efficiency would be 2.2%. That is as uncertain as the absorption near the edge.", "The shift exceeds the gap that it corrects, so the strength of the absorption near the edge is uncertain. Where that absorption is strong, the index is uncertain too, even at long wavelengths. In a magnet one shift for all transitions is crude, and those within an ion's own shell, which colour many such crystals, are missing. r²SCAN misplaces the f levels of Eu, so the transitions from or to them are unreliable."]}, "run_times": {"this_property": ["HSE06 single point with band energies (42 atoms, 3×3×3 k-mesh, bands at 4 k-points, spin-polarised): 96 s on 32 vCPUs (AMD EPYC).", "r²SCAN single point with independent-particle optics (42 atoms, 96 k-points, 462 bands, k·p interpolation between the k-points, spin-polarised): 2.8 min on 16 vCPUs (AMD EPYC).", "r²SCAN single point with independent-particle optics (42 atoms, 96 k-points, 1 k-point for the optics, 174 empty bands, spin-polarised): 2.0 min on 16 vCPUs (AMD EPYC).", "Together these used 2.1 vCPU-hours."]}}